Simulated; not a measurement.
{"formula": "Fe2CrBr8", "space_group": "Cm", "property": "electric field gradients and quadrupole couplings", "method": {"name": "r²SCAN+U+rVV10 (U = 2.5 eV on Fe and 1 eV on Cr)", "program": "dft", "known_error": "In our tests on 74 crystals, none a known magnet or with a U, 83 quadrupole couplings lay typically 10% from the measured ones, but small ones can be far off, and in four salts with nearly degenerate d orbitals Fe's Mössbauer splittings were mostly 1.6 to 3 times too large."}, "notes": ["The gradients are for atoms at rest. Vzz is the tensor's principal value of largest size. A coupling is the size of eQVzz/h, for the isotope's tabulated quadrupole moment Q (Stone, IAEA, INDC(NDS)-0833, 2021). A site's number counts its element's sites in the structure's order.", "The gradients are those of the magnetic state, whose order, uneven filling of the orbitals or slight distortion can give a site a gradient or an asymmetry that the structure's symmetry forbids. Where it makes a site's atoms differ, the largest is given. An NQR line leaves out the hyperfine field of that order, which would split it.", "The remaining notes are on the crystal's structure and ground state.", "In our tests on five chlorides and bromides, the gap in r²SCAN with a U was up to 1.5 eV too narrow.", "r²SCAN+U+rVV10 can choose the wrong magnetic order, or give one to a crystal that really has none.", "With a U, an order of the d orbitals can distort a crystal far more than it really does."], "caution": "Some of these results are doubtful; see the notes after them.", "structure": {"cell": {"a": 13.525, "b": 7.598, "c": 6.271, "beta": 90.87}, "sites": [["Fe", "2a", 0, 0, 0], ["Fe", "2a", 0.3347, 0, 0.1891], ["Cr", "2a", 0.164, 0, 0.5899], ["Br", "2a", 0.3238, 0, 0.7984], ["Br", "2a", 0.5012, 0, 0.2956], ["Br", "2a", 0.8367, 0, 0.8998], ["Br", "2a", 0.9979, 0, 0.3806], ["Br", "4b", 0.0886, 0.2352, 0.8324], ["Br", "4b", 0.2329, 0.2344, 0.3599]], "relaxed_in": "r²SCAN+U+rVV10 (U = 2.5 eV on Fe and 1 eV on Cr)", "starting_structure": "a calculated one from the Alexandria database"}, "values": {"sites": {"Fe1": {"Vzz_1e21_V_per_m2": -4.14, "asymmetry": 0.89}, "Fe2": {"Vzz_1e21_V_per_m2": 15.4, "asymmetry": 0.62}, "Cr": {"Vzz_1e21_V_per_m2": 0.51, "asymmetry": 0.19, "isotope": "53Cr", "quadrupole_coupling_size_MHz": 1.84, "highest_NQR_line_MHz": 0.923}, "Br1": {"Vzz_1e21_V_per_m2": 28.5, "asymmetry": 0.75, "Vzz_axis": "at 41° to its shortest bond (to Fe)", "isotope": "79Br", "quadrupole_coupling_size_MHz": 213, "highest_NQR_line_MHz": 116}, "Br2": {"Vzz_1e21_V_per_m2": 18.7, "asymmetry": 0.09, "Vzz_axis": "towards a neighbouring Fe", "isotope": "79Br", "quadrupole_coupling_size_MHz": 140, "highest_NQR_line_MHz": 69.9}, "Br3": {"Vzz_1e21_V_per_m2": 20.1, "asymmetry": 0.01, "Vzz_axis": "towards a neighbouring Fe", "isotope": "79Br", "quadrupole_coupling_size_MHz": 150, "highest_NQR_line_MHz": 75.1}, "Br4": {"Vzz_1e21_V_per_m2": 24.7, "asymmetry": 0.92, "Vzz_axis": "at 25° to its shortest bond (to Fe)", "isotope": "79Br", "quadrupole_coupling_size_MHz": 185, "highest_NQR_line_MHz": 104}, "Br5": {"Vzz_1e21_V_per_m2": -24.7, "asymmetry": 0.16, "Vzz_axis": "at 90° to its shortest bond (to Fe)", "isotope": "79Br", "quadrupole_coupling_size_MHz": 185, "highest_NQR_line_MHz": 92.8}, "Br6": {"Vzz_1e21_V_per_m2": -24.5, "asymmetry": 0.87, "Vzz_axis": "at 90° to its shortest bond (to Cr)", "isotope": "79Br", "quadrupole_coupling_size_MHz": 183, "highest_NQR_line_MHz": 102}}}, "ground_state": {"method": "r²SCAN+U+rVV10", "program": "dft", "energy_above_hull_meV_per_atom": 100, "magnetic_order": "antiferromagnetic"}, "notes_on_the_results": {"notes": ["By Löwdin's projections, Br1's p orbital along the axis of Vzz holds 1.66 electrons, and the two across it 1.90 each on average; Br4's p orbital along the axis of Vzz holds 1.68 electrons, and the two across it 1.86 each on average; Br5's p orbital along the axis of Vzz holds 1.91 electrons, and the two across it 1.72 each on average. These counts move charge from anions to cations, so they compare only between sites with like neighbours, and to about 0.03 electron. In our tests such counts followed large changes of a gradient, but not always those of about 10%.", "Where the asymmetry is near 1, Vzz's sign and axis say little.", "The remaining notes are on the crystal's structure and ground state.", "The crystal's relaxation began in space group C2/m with 11 atoms in the primitive cell, and didn't keep that symmetry.", "The electrons with a U may settle in several states, and this is the lowest that a search found in this cell."]}, "run_times": {"this_property": ["r²SCAN+U+rVV10 single point with electric field gradients (22 atoms, 64 k-points, spin-polarised): 79 s on 16 vCPUs (Intel Xeon).", "r²SCAN+U+rVV10 single point (22 atoms, 64 k-points, spin-polarised): 1.8 min on 16 vCPUs (Intel Xeon).", "Together these used 50 vCPU-minutes."]}}